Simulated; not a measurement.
{"formula": "CdZn2Te3", "space_group": "Cc", "property": "self-trapping of a carrier as a small polaron", "of": {"carrier": "electron"}, "method": {"name": "r²SCAN+rVV10 supercell at one k-point, searched from several distortions in PBEsol, with the carrier's self-interaction avoided by taking its energy from an orbital of the distorted, neutral cell and its forces from a run with a twentieth of it", "program": "VASP 6.6.1, with our DFT code for the permittivities", "known_error": "In 34 cases in oxides and halides, of which only three were free holes, it agreed with measurement on whether a carrier traps itself."}, "notes": ["A starting distortion around a single atom was calculated for Zn and Cd, and for no other element.", "Only a few of the crystal's bonds and sites were distorted, so a trap elsewhere isn't ruled out.", "The values leave out spin–orbit coupling.", "The remaining notes are on the crystal's structure and ground state.", "The gap in r²SCAN+rVV10 is typically 20 to 30% too narrow, by our tests.", "With spin–orbit coupling a gap in r²SCAN+rVV10 is usually too narrow, so it needn't be nearer the real one than the gap without."], "values": {"trapping_energy_eV": 0.0}, "structure": {"cell": {"a": 7.614, "b": 13.23, "c": 7.596, "beta": 109.18}, "sites": [["Cd", "4a", 0, 0.086, 0], ["Zn", "4a", 0.0006, 0.4169, 0.0019], ["Zn", "4a", 0.0008, 0.2542, 0.5026], ["Te", "4a", 0.1092, 0.4183, 0.3699], ["Te", "4a", 0.133, 0.2598, 0.8716], ["Te", "4a", 0.1357, 0.0927, 0.3904]], "relaxed_in": "r²SCAN+rVV10", "starting_structure": "a calculated one from the Alexandria database"}, "ground_state": {"method": "r²SCAN+rVV10", "program": "our DFT code", "energy_above_hull_meV_per_atom": 5, "magnetic_order": "none"}, "notes_on_the_results": {"notes": ["The supercell has 48 atoms, and its images lie 11.6 Å apart. In that cell, at one mean-value k-point, away from Γ, VASP relaxed three starting distortions with PBEsol, in which none bound the electron, and then the likeliest of them with r²SCAN+rVV10. In r²SCAN+rVV10, at that k-point, the undistorted cell's lowest empty orbital is 51% on Te, 38% on Zn and 11% on Cd, counting only what lies within spheres about the atoms, which would miss much of it if it is s-like.", "No self-trapped electron was found. From the likeliest starting structure it spread too far to count as localised in both functionals, even when the forces that it exerts on the atoms were artificially increased. So the trapping energy is given as 0. A large polaron, wider than the cell, isn't ruled out."]}, "run_times": {"this_property": ["Our DFT code, r²SCAN single point, 2 runs (12 atoms): 14 s (3×3×3 k-mesh) and 1.9 min (5×5×5 k-mesh) on 4 vCPUs.", "Our DFT code, r²SCAN single point with band energies (12 atoms, 3×3×3 k-mesh, bands at 72 k-points): 14 s on 16 vCPUs (AMD EPYC).", "Our DFT code, r²SCAN single point with band energies (12 atoms, 3×3×3 k-mesh, bands at 5 k-points): 17 s on 4 vCPUs (Intel Xeon Platinum 8488C).", "Our DFT code, r²SCAN DFPT Γ-point phonons, permittivity and Born charges with their ground state (12 atoms, 36 k-points, 135-point k-mesh for the density and further k-points of its own for the field's response): 2.5 min on 16 vCPUs (AMD EPYC).", "pydefect, finite-size charge corrections: 2 s on 4 vCPUs (AMD EPYC)."]}}